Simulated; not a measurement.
{"property": "core-level binding energies and their shifts (XPS)", "surface": "α-cristobalite SiO₂(101) with 4.9 single silanols per nm²", "species": "What this step leaves on the surface.", "step": "Co-reactant's ligand exchange, on α-cristobalite SiO₂(101) with 4.9 single silanols per nm²: first MoOCl₄ binds at O–H and loses Cl as HCl; and in this step NH₃ replaces the grafted group's Cl with NH₂, releasing HCl", "equation": "O–MoOCl₃* + NH₃ → O–MoOCl₂(NH₂)* + HCl", "notation": "A star marks what is bound to the surface. The atoms before a grafted atom count the surface's hydrogens that its ligands have taken, and it may be bonded to more.", "molecules": ["MoOCl₄, tetrachlorooxomolybdenum", "NH₃, ammonia", "HCl, hydrogen chloride"], "structure_from": "r²SCAN+rVV10 in our DFT code relaxed it, after a search with a learned potential. In that functional the step's energy is +0.27 eV, where a negative one is downhill. That doesn't show that the step occurs, and the product may have lower forms.", "series": ["Core levels after a step on α-cristobalite SiO₂(101) with 4.9 single silanols per nm²: first MOCl₄ binds at O–H and loses Cl as HCl; and in this step NH₃ replaces the grafted group's Cl with NH₂, releasing HCl, changing the central atom M", "Core levels after a step on α-cristobalite SiO₂(101) with 4.9 single silanols per nm²: first a precursor of Mo binds at O–H and loses Cl as HCl; and in this step NH₃ replaces the grafted group's Cl with NH₂, releasing HCl, changing the rest of the precursor", "Core levels after a step on α-cristobalite SiO₂(101) with 4.9 single silanols per nm²: first MoOCl₄ binds at O–H and loses Cl as HCl; and in this step HY replaces the grafted group's Cl with Y, releasing HCl, changing the molecule HY"], "slab": "The slab was cut from the bulk crystal, with two sheets of tetrahedra. Its lowest layers are held at the bulk's places, and their cut bonds are capped with H. Its top was annealed with the learned potential PET-MAD-S 1.6, and r²SCAN+rVV10 then chose among several forms. Here its cell has 65 O, 32 Si, 17 H, Mo, 2 Cl and N in all, on 1.63 nm², which makes 0.61 of the added species per nm².", "definition": "A binding energy is the energy that takes one electron out of that atom's core shell, with the other electrons relaxed and the nuclei held, as in the main line of an X-ray photoelectron spectrum (XPS). It counts from the clean face's vacuum level, with the substrate's own lines held where they are on the clean face, as spectra are aligned in practice. A measured spectrum counts from the sample's Fermi level, and so lies several eV lower, so it's the distances between the lines here, the substrate's included, that compare with one. A shift is this line less the other, so that a positive one is a higher binding energy. Its initial-state part is the change in the depth of the shell's Kohn–Sham level without a hole, and its final-state part is the rest, which is negative where the hole is better screened. Satellites, multiplets and vibrations are left out.", "method": "Plane-wave PAW DFT in VASP 6.6.1, in r²SCAN, HSE06 and PBEsol, all on that one structure, with a cutoff of 450 eV, real-space projectors, Gaussian smearing of 0.05 eV, the Γ point, and the Coulomb kernel cut off across the vacuum. The PAW files are O, Si_GW, H, Mo_sv, Cl_GW and N_GW. Each energy is the difference of two self-consistent total energies, with and without the hole (ΔSCF). The hole is spherical and has no spin, and the rest of the core is frozen. The runs have no spin. The electron leaves the slab. Our own classical correction turns the thin slab, with a hole in every cell, into a thick solid with one hole. It treats the hole as a charge in a layered dielectric (after Komsa and Pasquarello, Phys. Rev. Lett. 110, 095505, 2013), whose permittivity is the slab's own answer to a field in r²SCAN. With a hole the bands' fillings are held, with few or no empty bands, so VASP's warnings of too few bands and of their order are expected. The energy is minimised until a step gains under 3 meV, or for at most 16 steps (twice, if those still gain over 30), in PBEsol from the ground state's orbitals, and then in each other functional from the last one's. That aims at the state which grows out of the ground state, though where the hole pulls an empty level down, electrons can drift into it. Charges are Bader's, from critic2, and count the hole's own. They're only a rough guide to a shift, since a hole makes its atom's basin swell, and the border between two atoms of one element moves easily. So a species' gain of Bader electrons overstates what the hole draws from the slab, most of all where its atom is bonded to the surface. A bond here is a distance within about 0.4 Å of the sum of two covalent radii.", "scale": "", "known_errors": "Our lab check was on OH, water and small molecules on oxides, half of them on TiO₂. r²SCAN missed 14 measured shifts between two lines of one element in one sample by 0.30 eV on average, or 11% of their mean size (HSE06 by 0.31 eV and PBEsol by 0.29 eV), and by 1.1 at most, and had the right sign in 14 of the 14 of 0.2 eV or more. It missed 4 distances between lines of unlike elements by 0.34 eV on average, or 0.16% (HSE06 by 0.26 eV and PBEsol by 0.53 eV), and by 0.5 at most. That met our own marks. It had no case like this one, with such a species on this sort of substrate, so these values' errors may be larger. A transition metal's own line in a compound is less sure: r²SCAN missed 6 measured shifts of Ti, Cr, Fe and Co between gases by 0.45 eV on average, or 18% (HSE06 by 0.30 eV). The scale of Mo is set in a metallic crystal, and carries over to other materials less well. On such scales r²SCAN's binding energies of gases were off from measurements by -0.1 to +0.1 eV for Sn, -1.2 to -0.3 eV for Ti, -1.1 to -0.3 eV for Cr, +0.3 to +0.4 eV for Fe and +0.2 to +0.9 eV for Co (at most 0.3%), and no other element was tested. A distance between such a line and another element's has that error too, and shifts between like compounds should be surer. On the molecules by which we chose the PAW files, r²SCAN's shifts differed on average from those of all-electron PySCF, whose whole core relaxes, by 0.17 eV for Mo (3%; 4 molecules; 0.04 eV in the final-state part alone), 0.09 eV for Cl (3%; 7 molecules; 0.03 eV in the final-state part alone), 0.03 eV for O (2%; 8 molecules; 0.05 eV in the final-state part alone), 0.04 eV for N (1%; 8 molecules; 0.02 eV in the final-state part alone) and 0.18 eV for Si (7%; 6 molecules; 0.11 eV in the final-state part alone). In tests on a few insulators and semiconductors, a line moved by 0.03 eV on average and 0.16 at most with the holes twice as far apart, at the same coverage (21 holes, in PBEsol); by 0.03 eV on average and 0.10 at most with a thicker slab (9 holes, in PBEsol); by 0.01 eV on average and 0.08 at most with a finer k-mesh (15 holes, in PBEsol); by 0.03 eV on average and 0.13 at most with a cutoff of 600 eV and exact projectors (9 holes, in r²SCAN). Between our thin slabs of one compound, the distance of the substrate's own lines from each other varies by up to about 0.4 eV (0.7 in SrTiO₃). No shift of a surface species from a free molecule was checked against measurements, and such a one also has the error of the face's vacuum level. The lines are for this coverage, and include the field of the species in the other cells. In three PBEsol tests outside metals, a quarter of the coverage moved a line by 0.14 to 0.37 eV, or 14 to 27% of the species' change to the vacuum level. A line also depends on its structure: bonds 0.02 Å shorter moved one molecule's Hf 4f by 0.22 eV.", "substrate": {"about": "Its own lines are of a hole on one atom near the clean slab's middle, which is only 4 Å under its outermost atoms, moved by their initial-state shifts to the mean of that element's atoms there.", "binding_energy_eV": {"Si 2p3/2": {"r²SCAN": 108.64, "HSE06": 108.69, "PBEsol": 108.4}, "O 1s": {"r²SCAN": 537.97, "HSE06": 537.95, "PBEsol": 537.94}}, "electronic_permittivity_in_the_slab's_middle_in_r²SCAN": 2.2, "change_of_the_vacuum_level_from_the_clean_face's_in_r²SCAN_eV": 0.16}, "lines": [{"line": "Mo 3d5/2", "atom": "Mo1", "which_is": "Mo in Cl2H2MoNO, bonded to O, N and 2 Cl, and to O of the surface", "atoms_like_it_with_itself": 1, "bond_lengths_ang": {"O": [1.65], "N": [1.9], "Cl": [2.38, 2.4], "surface O": [1.88]}, "height_over_the_clean_face's_outermost_heavy_atom_ang": 1.6, "doubt": "Its energy was slow to settle, probably as electrons drifted into a level that the hole pulls down. So every functional's value may include some or all of that transfer, and a measured line may be split, or lie higher. The functionals differ by over 1 eV, which is far more than usual.", "binding_energy_eV": {"r²SCAN": 238.85, "HSE06": 239.56, "PBEsol": 238.31}, "shifts": [{"from": "free MoOCl4's Mo bonded to O and 4 Cl", "eV": {"r²SCAN": -1.23, "HSE06": -1.23, "PBEsol": -1.22}, "initial-state_part_in_r²SCAN_eV": -0.66, "final-state_part_in_r²SCAN_eV": -0.57}], "in_r²SCAN": {"bader_charge_without_and_with_the_hole_e": [2.55, 2.21], "species'_gain_of_bader_electrons_with_the_hole": 0.33, "correction_for_the_hole's_images_already_included_eV": 2.21}}, {"line": "Cl 2p3/2", "atom": "Cl2", "which_is": "Cl in Cl2H2MoNO, bonded to Mo", "atoms_like_it_with_itself": 2, "bond_lengths_ang": {"Mo": [2.4]}, "hydrogen_bonds": ["accepted from O, 2.37 Å from the H"], "height_over_the_clean_face's_outermost_heavy_atom_ang": 2.8, "binding_energy_eV": {"r²SCAN": 204.34, "HSE06": 204.42, "PBEsol": 204.39}, "shifts": [{"from": "free MoOCl4's Cl bonded to Mo", "eV": {"r²SCAN": -1.45, "HSE06": -1.42, "PBEsol": -1.42}, "initial-state_part_in_r²SCAN_eV": -1.13, "final-state_part_in_r²SCAN_eV": -0.32}], "in_r²SCAN": {"bader_charge_without_and_with_the_hole_e": [-0.56, 0.08], "species'_gain_of_bader_electrons_with_the_hole": 0.2, "range_of_the_like_atoms'_initial-state_shifts_from_this_one_eV": [0.0, 0.27], "correction_for_the_hole's_images_already_included_eV": 2.27}}, {"line": "O 1s", "atom": "O3", "which_is": "O in Cl2H2MoNO, bonded to Mo", "atoms_like_it_with_itself": 1, "bond_lengths_ang": {"Mo": [1.65]}, "height_over_the_clean_face's_outermost_heavy_atom_ang": 2.8, "binding_energy_eV": {"r²SCAN": 538.06, "HSE06": 538.19, "PBEsol": 538.06}, "shifts": [{"from": "the substrate's own line", "eV": {"r²SCAN": 0.09, "HSE06": 0.24, "PBEsol": 0.12}, "initial-state_part_in_r²SCAN_eV": 1.66, "final-state_part_in_r²SCAN_eV": -1.57}, {"from": "free MoOCl4's O bonded to Mo", "eV": {"r²SCAN": -1.06, "HSE06": -1.04, "PBEsol": -1.06}, "initial-state_part_in_r²SCAN_eV": -0.53, "final-state_part_in_r²SCAN_eV": -0.53}], "in_r²SCAN": {"bader_charge_without_and_with_the_hole_e": [-0.69, -0.46], "species'_gain_of_bader_electrons_with_the_hole": 0.25, "correction_for_the_hole's_images_already_included_eV": 2.23}}, {"line": "N 1s", "atom": "N4", "which_is": "N in Cl2H2MoNO, bonded to 2 H and Mo", "atoms_like_it_with_itself": 1, "bond_lengths_ang": {"H": [1.01, 1.03], "Mo": [1.9]}, "hydrogen_bonds": ["donated to O, 1.87 Å from the H"], "height_over_the_clean_face's_outermost_heavy_atom_ang": 1.4, "doubt": "Its energy was slow to settle, probably as electrons drifted into a level that the hole pulls down. So every functional's value may include some or all of that transfer, and a measured line may be split, or lie higher. ", "binding_energy_eV": {"r²SCAN": 404.32, "HSE06": 404.45, "PBEsol": 404.32}, "shifts": [{"from": "free NH3's N bonded to 3 H", "eV": {"r²SCAN": -1.2, "HSE06": -1.07, "PBEsol": -1.2}, "initial-state_part_in_r²SCAN_eV": 1.95, "final-state_part_in_r²SCAN_eV": -3.15}], "in_r²SCAN": {"bader_charge_without_and_with_the_hole_e": [-1.22, -1.23], "species'_gain_of_bader_electrons_with_the_hole": 0.22, "correction_for_the_hole's_images_already_included_eV": 2.2}}, {"line": "O 1s", "atom": "O5", "which_is": "surface O bonded to Si, and to Mo of the species", "atoms_like_it_with_itself": 1, "bond_lengths_ang": {"Si": [1.62], "species Mo": [1.88]}, "height_over_the_clean_face's_outermost_heavy_atom_ang": 0.1, "binding_energy_eV": {"r²SCAN": 537.31, "HSE06": 537.3, "PBEsol": 537.35}, "shifts": [{"from": "the substrate's own line", "eV": {"r²SCAN": -0.66, "HSE06": -0.65, "PBEsol": -0.59}, "initial-state_part_in_r²SCAN_eV": 0.3, "final-state_part_in_r²SCAN_eV": -0.96}], "in_r²SCAN": {"bader_charge_without_and_with_the_hole_e": [-1.34, -0.81], "correction_for_the_hole's_images_already_included_eV": 2.13}}], "agreement_of_the_functionals": {"shifts_whose_sign_they_agree_on": 5, "shifts_whose_sign_they_disagree_on": 0, "other_shifts_within_0.1_eV_of_zero_in_one_or_more": 1, "their_mean_span": "0.07 eV, or 7% of the shifts' mean size"}, "clean_face's_top_atoms'_binding_energies_in_r²SCAN_eV": ["O bonded to H and Si, 0.3 Å deep: 538.52", "O bonded to 2 Si, 1.3 Å deep: 538.13", "O bonded to 2 Si, 1.9 Å deep: 538.04", "O bonded to 2 Si, 2.9 Å deep: 537.98"], "structure": {"about": "In Å, with z along the outward normal. The atoms with lines are numbered, and the rest of the species and the slab's nearest atoms follow.", "cell_ang": [[12.857, 0.0, 0.0], [-2.052, 12.692, 0.0], [0.0, 0.0, 21.0]], "atoms": ["Mo1 0.00 0.00 0.00", "Cl2 0.15 -2.11 1.12", "O3 -0.01 1.13 1.20", "N4 1.88 -0.20 -0.22", "O5 -0.34 0.99 -1.57", "Cl -2.28 -0.69 -0.05", "H 2.51 0.33 0.36", "H 2.34 -1.01 -0.66", "Si -0.13 1.70 -3.01", "O 3.46 -2.18 -1.59", "H -3.41 0.50 -1.35", "H -0.18 -2.80 -1.12", "H 3.34 -3.14 -1.56", "O -1.47 2.52 -3.38", "O 0.10 0.57 -4.14", "O 1.13 2.72 -2.94", "O 2.30 -0.62 -3.39", "Si 3.63 -1.48 -3.05", "O -0.03 -2.32 -1.95", "O -3.90 0.93 -2.07", "O 4.88 -0.47 -2.97", "O -3.15 -1.27 -3.46"]}, "run_times": ["the ground state of a slab in VASP, in PBEsol and then r²SCAN and then HSE06, with its answer to a field (118 atoms): 1,365 s on 16 vCPUs (AMD EPYC).", "a core hole of a slab in VASP, in PBEsol and then r²SCAN and then HSE06, 5 runs (118 atoms): 782 to 1,069 s each on 16 vCPUs (AMD EPYC, Intel Xeon)."]}